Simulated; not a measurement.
{"series": "Wurtzites with 6 Gd on cation sites, in a cell of 48 formula units, stress-free", "what_changes": "the host", "about": "These values are gathered from the members' own records, and the series may have further members that aren't given here. A pair of members is compared in the methods that have both. The methods disagree on it if two put it in opposite orders, each by more than any stated margin, and it's otherwise too close to tell if one is within that margin. Signs are counted likewise. A percentage is null where the mean size is within the margin. Agreement between methods doesn't show that they're right.", "quantities": [{"quantity": "the rock salt phase's energy over the wurtzite phase's, in meV per formula unit", "methods_and_checks": ["DFT, from structures that the learned potential PET-MAD proposed. Each semilocal functional has its own relaxations, and any other method is a single point on those of r²SCAN+rVV10. Rock salt's cations are always quasi-random. The nearest checks against measurements follow, for r²SCAN+rVV10. The dopant's share past which rock salt is lower than wurtzite, against where it first appears in films: 33% off on 4 values (mark 25%). This missed our marks. It's 49% against 35 to 40% in AlScN, 37% against 58% in ZnMgO, and 19% against 30% in AlCrN."], "members": [{"member": "Al0.75Sc0.25N", "r²SCAN+rVV10": 212.0, "r²SCAN": 253.0, "PBEsol": 136.5, "LDA": 120.6, "HSE06": 225.0}, {"member": "Al0.67Sc0.33N", "r²SCAN+rVV10": 166.1, "r²SCAN": 207.1, "PBEsol": 98.2, "LDA": 81.2, "HSE06": 182.5}, {"member": "Al0.83Sc0.17N", "r²SCAN+rVV10": 261.7, "r²SCAN": 302.7, "PBEsol": 178.7, "LDA": 165.4, "HSE06": 269.5}, {"member": "Ga0.75Sc0.25N", "r²SCAN+rVV10": 369.8, "r²SCAN": 415.6, "PBEsol": 339.0, "LDA": 333.4, "HSE06": 427.9}], "agreement": {"margin": 2.0, "all methods": {"on_each_member's_sign": {"agree": 4, "disagree": 0}, "on_each_pair's_order": {"agree": 6, "disagree": 0}}, "r²SCAN against r²SCAN+rVV10": {"on_each_member's_sign": {"agree": 4, "disagree": 0}, "on_each_pair's_order": {"agree": 6, "disagree": 0}, "mean_difference": 42.2, "mean_absolute_difference_as_percent_of_the_mean_size": 16.7, "mean_absolute_difference_in_changes_between_members_as_percent_of_their_mean_size": 2.2}, "PBEsol against r²SCAN+rVV10": {"on_each_member's_sign": {"agree": 4, "disagree": 0}, "on_each_pair's_order": {"agree": 6, "disagree": 0}, "mean_difference": -64.3, "mean_absolute_difference_as_percent_of_the_mean_size": 25.5, "mean_absolute_difference_in_changes_between_members_as_percent_of_their_mean_size": 24.8}, "LDA against r²SCAN+rVV10": {"on_each_member's_sign": {"agree": 4, "disagree": 0}, "on_each_pair's_order": {"agree": 6, "disagree": 0}, "mean_difference": -77.2, "mean_absolute_difference_as_percent_of_the_mean_size": 30.6, "mean_absolute_difference_in_changes_between_members_as_percent_of_their_mean_size": 28.2}, "HSE06 against r²SCAN+rVV10": {"on_each_member's_sign": {"agree": 4, "disagree": 0}, "on_each_pair's_order": {"agree": 6, "disagree": 0}, "mean_difference": 23.8, "mean_absolute_difference_as_percent_of_the_mean_size": 9.4, "mean_absolute_difference_in_changes_between_members_as_percent_of_their_mean_size": 23.4}}}, {"quantity": "the wurtzite phase's gap, in eV", "methods_and_checks": ["DFT, from structures that the learned potential PET-MAD proposed. Each semilocal functional has its own relaxations, and any other method is a single point on those of r²SCAN+rVV10. The gap counts a defect's level. The nearest checks against measurements follow. The HSE06 gap, against AlScN, AlBN, AlYN and ZnMgO films: 12% off on 13 values (mark 10%); the changes are 39% off; 7 of 8 go the right way. This missed our marks."], "members": [{"member": "Al0.75Sc0.25N", "r²SCAN+rVV10": 3.42, "r²SCAN": 3.44, "PBEsol": 2.99, "LDA": 2.96, "HSE06": 4.24}, {"member": "Al0.67Sc0.33N", "r²SCAN+rVV10": 3.29, "r²SCAN": 3.32, "PBEsol": 2.87, "LDA": 2.83, "HSE06": 4.13}, {"member": "Al0.83Sc0.17N", "r²SCAN+rVV10": 3.52, "r²SCAN": 3.55, "PBEsol": 3.03, "LDA": 3.11, "HSE06": 4.29}, {"member": "Ga0.75Sc0.25N", "r²SCAN+rVV10": 2.59, "r²SCAN": 2.6, "PBEsol": 2.16, "LDA": 2.31, "HSE06": 3.38}], "agreement": {"margin": 0.03, "all methods": {"on_each_member's_sign": {"agree": 4, "disagree": 0}, "on_each_pair's_order": {"agree": 6, "disagree": 0}}, "r²SCAN against r²SCAN+rVV10": {"on_each_member's_sign": {"agree": 4, "disagree": 0}, "on_each_pair's_order": {"agree": 6, "disagree": 0}, "mean_difference": 0.0225, "mean_absolute_difference_as_percent_of_the_mean_size": 0.7, "mean_absolute_difference_in_changes_between_members_as_percent_of_their_mean_size": 2.4}, "PBEsol against r²SCAN+rVV10": {"on_each_member's_sign": {"agree": 4, "disagree": 0}, "on_each_pair's_order": {"agree": 6, "disagree": 0}, "mean_difference": -0.442, "mean_absolute_difference_as_percent_of_the_mean_size": 13.8, "mean_absolute_difference_in_changes_between_members_as_percent_of_their_mean_size": 7.2}, "LDA against r²SCAN+rVV10": {"on_each_member's_sign": {"agree": 4, "disagree": 0}, "on_each_pair's_order": {"agree": 6, "disagree": 0}, "mean_difference": -0.402, "mean_absolute_difference_as_percent_of_the_mean_size": 12.6, "mean_absolute_difference_in_changes_between_members_as_percent_of_their_mean_size": 20.2}, "HSE06 against r²SCAN+rVV10": {"on_each_member's_sign": {"agree": 4, "disagree": 0}, "on_each_pair's_order": {"agree": 6, "disagree": 0}, "mean_difference": 0.805, "mean_absolute_difference_as_percent_of_the_mean_size": 25.1, "mean_absolute_difference_in_changes_between_members_as_percent_of_their_mean_size": 8.2}}}, {"quantity": "the barrier to uniform reversal by the layered hexagonal structure, in meV per formula unit", "methods_and_checks": ["DFT, from structures that the learned potential PET-MAD proposed. Each semilocal functional has its own relaxations, and any other method is a single point on those of r²SCAN+rVV10. A barrier is its top over the starting state, so it leaves out the larger climb from any lower structure on the way. Barriers have no measured values. The nearest checks against measurements follow, for r²SCAN+rVV10. The steepest slope of a uniform reversal's energy against its polarisation, in stress-free cells, against alloy films' coercive fields: 4.0 times as large on 9 values (mark 50%). This missed our marks. In clamped AlScN it's 6 times. Films switch by nuclei and moving walls. That slope's relative changes, against those of coercive fields: the changes are 39% off; 12 of 14 go the right way. This met our marks."], "members": [{"member": "Al0.75Sc0.25N", "r²SCAN+rVV10": 136.0, "r²SCAN": 145.2, "PBEsol": 97.3, "LDA": 93.2, "HSE06": 134.0}, {"member": "Al0.67Sc0.33N", "r²SCAN+rVV10": 112.7, "r²SCAN": 121.8, "PBEsol": 78.3, "LDA": 73.5, "HSE06": 111.6}, {"member": "Al0.83Sc0.17N", "r²SCAN+rVV10": 163.7, "r²SCAN": 173.1, "PBEsol": 122.9, "LDA": 119.5, "HSE06": 160.9}, {"member": "Ga0.75Sc0.25N", "r²SCAN+rVV10": 200.7, "r²SCAN": 209.9, "PBEsol": 178.1, "LDA": 179.8, "HSE06": 207.9}], "agreement": {"margin": 2.0, "all methods": {"on_each_member's_sign": {"agree": 4, "disagree": 0}, "on_each_pair's_order": {"agree": 6, "disagree": 0}}, "r²SCAN against r²SCAN+rVV10": {"on_each_member's_sign": {"agree": 4, "disagree": 0}, "on_each_pair's_order": {"agree": 6, "disagree": 0}, "mean_difference": 9.23, "mean_absolute_difference_as_percent_of_the_mean_size": 6.0, "mean_absolute_difference_in_changes_between_members_as_percent_of_their_mean_size": 0.3}, "PBEsol against r²SCAN+rVV10": {"on_each_member's_sign": {"agree": 4, "disagree": 0}, "on_each_pair's_order": {"agree": 6, "disagree": 0}, "mean_difference": -34.1, "mean_absolute_difference_as_percent_of_the_mean_size": 22.3, "mean_absolute_difference_in_changes_between_members_as_percent_of_their_mean_size": 20.2}, "LDA against r²SCAN+rVV10": {"on_each_member's_sign": {"agree": 4, "disagree": 0}, "on_each_pair's_order": {"agree": 6, "disagree": 0}, "mean_difference": -36.8, "mean_absolute_difference_as_percent_of_the_mean_size": 24.0, "mean_absolute_difference_in_changes_between_members_as_percent_of_their_mean_size": 25.2}, "HSE06 against r²SCAN+rVV10": {"on_each_member's_sign": {"agree": 4, "disagree": 0}, "on_each_pair's_order": {"agree": 6, "disagree": 0}, "mean_difference": 0.325, "mean_absolute_difference_as_percent_of_the_mean_size": 2.1, "mean_absolute_difference_in_changes_between_members_as_percent_of_their_mean_size": 10.6}}}, {"quantity": "the barrier on the lowest free path found, in meV per formula unit", "methods_and_checks": ["DFT, from structures that the learned potential PET-MAD proposed. Each semilocal functional has its own relaxations, and any other method is a single point on those of r²SCAN+rVV10. A barrier is its top over the starting state, so it leaves out the larger climb from any lower structure on the way. On a free path the rows of atoms needn't reverse in step, so its barrier depends on the cell's size. The main method is r²SCAN+rVV10. The other methods have only the saddle that is highest in the main one. Barriers have no measured values. The nearest checks against measurements follow, for r²SCAN+rVV10. The steepest slope of a uniform reversal's energy against its polarisation, in stress-free cells, against alloy films' coercive fields: 4.0 times as large on 9 values (mark 50%). This missed our marks. In clamped AlScN it's 6 times. Films switch by nuclei and moving walls. That slope's relative changes, against those of coercive fields: the changes are 39% off; 12 of 14 go the right way. This met our marks."], "members": [{"member": "Al0.75Sc0.25N", "r²SCAN+rVV10": 49.3, "r²SCAN": 46.0, "PBEsol": 47.6, "LDA": 50.1, "HSE06": 44.6}, {"member": "Al0.67Sc0.33N", "r²SCAN+rVV10": 53.6, "r²SCAN": 53.3, "PBEsol": 46.8, "LDA": 46.1, "HSE06": 51.8}, {"member": "Al0.83Sc0.17N", "r²SCAN+rVV10": 43.2, "r²SCAN": 38.4, "PBEsol": 45.1, "LDA": 48.2, "HSE06": 36.9}, {"member": "Ga0.75Sc0.25N", "r²SCAN+rVV10": 69.0, "r²SCAN": 65.3, "PBEsol": 63.7, "LDA": 67.5, "HSE06": 63.1}], "agreement": {"margin": 2.0, "all methods": {"on_each_member's_sign": {"agree": 4, "disagree": 0}, "on_each_pair's_order": {"agree": 3, "disagree": 2, "too_close_to_tell": 1}}, "r²SCAN against r²SCAN+rVV10": {"on_each_member's_sign": {"agree": 4, "disagree": 0}, "on_each_pair's_order": {"agree": 6, "disagree": 0}, "mean_difference": -3.03, "mean_absolute_difference_as_percent_of_the_mean_size": 5.6, "mean_absolute_difference_in_changes_between_members_as_percent_of_their_mean_size": 17.0}, "PBEsol against r²SCAN+rVV10": {"on_each_member's_sign": {"agree": 4, "disagree": 0}, "on_each_pair's_order": {"agree": 4, "disagree": 0, "too_close_to_tell": 2}, "mean_difference": -2.97, "mean_absolute_difference_as_percent_of_the_mean_size": 7.3, "mean_absolute_difference_in_changes_between_members_as_percent_of_their_mean_size": 36.4}, "LDA against r²SCAN+rVV10": {"on_each_member's_sign": {"agree": 4, "disagree": 0}, "on_each_pair's_order": {"agree": 3, "disagree": 2, "too_close_to_tell": 1}, "mean_difference": -0.8, "mean_absolute_difference_as_percent_of_the_mean_size": 6.9, "mean_absolute_difference_in_changes_between_members_as_percent_of_their_mean_size": 48.7}, "HSE06 against r²SCAN+rVV10": {"on_each_member's_sign": {"agree": 4, "disagree": 0}, "on_each_pair's_order": {"agree": 6, "disagree": 0}, "mean_difference": -4.68, "mean_absolute_difference_as_percent_of_the_mean_size": 8.7, "mean_absolute_difference_in_changes_between_members_as_percent_of_their_mean_size": 18.0}}}, {"quantity": "the polarisation that reverses by the layered hexagonal structure, in μC/cm²", "methods_and_checks": ["DFT, from structures that the learned potential PET-MAD proposed. Each semilocal functional has its own relaxations, and any other method is a single point on those of r²SCAN+rVV10. The nearest checks against measurements follow, for r²SCAN+rVV10. The polarisation, against the remanent one of AlScN, AlBN, AlYN, AlGdN, GaScN and ZnMgO films: 7% off on 15 values (mark 10%); the changes are 37% off; 6 of 6 go the right way. This met our marks."], "members": [{"member": "Al0.75Sc0.25N", "r²SCAN+rVV10": 104.9, "r²SCAN": 105.5, "PBEsol": 103.1, "LDA": 103.7}, {"member": "Al0.67Sc0.33N", "r²SCAN+rVV10": 96.8, "r²SCAN": 98.0, "PBEsol": 94.5, "LDA": 94.1}, {"member": "Al0.83Sc0.17N", "r²SCAN+rVV10": 111.6, "r²SCAN": 111.8, "PBEsol": 110.4, "LDA": 111.5}, {"member": "Ga0.75Sc0.25N", "r²SCAN+rVV10": 107.7, "r²SCAN": 108.0, "PBEsol": 107.8, "LDA": 109.1}], "agreement": {"margin": 0.3, "all methods": {"on_each_member's_sign": {"agree": 4, "disagree": 0}, "on_each_pair's_order": {"agree": 6, "disagree": 0}}, "r²SCAN against r²SCAN+rVV10": {"on_each_member's_sign": {"agree": 4, "disagree": 0}, "on_each_pair's_order": {"agree": 6, "disagree": 0}, "mean_difference": 0.575, "mean_absolute_difference_as_percent_of_the_mean_size": 0.5, "mean_absolute_difference_in_changes_between_members_as_percent_of_their_mean_size": 7.0}, "PBEsol against r²SCAN+rVV10": {"on_each_member's_sign": {"agree": 4, "disagree": 0}, "on_each_pair's_order": {"agree": 6, "disagree": 0}, "mean_difference": -1.3, "mean_absolute_difference_as_percent_of_the_mean_size": 1.3, "mean_absolute_difference_in_changes_between_members_as_percent_of_their_mean_size": 16.5}, "LDA against r²SCAN+rVV10": {"on_each_member's_sign": {"agree": 4, "disagree": 0}, "on_each_pair's_order": {"agree": 6, "disagree": 0}, "mean_difference": -0.65, "mean_absolute_difference_as_percent_of_the_mean_size": 1.3, "mean_absolute_difference_in_changes_between_members_as_percent_of_their_mean_size": 28.4}}}]}